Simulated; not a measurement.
{"formula": "YPdSn", "space_group": "P-62m", "property": "orbital make-up of the electronic states", "method": {"name": "r²SCAN, with Löwdin's projections of the states", "program": "our DFT code", "known_error": "In our tests on 61 crystals, our DFT code and VASP agreed within 0.05 eV on a centre and 1 point on a share nine times in ten, but another choice of orbitals often changes a share by 10 to 60% of itself, and typically moves a centre by 0.1 eV, or by 0.3 for an early metal's d and 0.7 for a metal's p."}, "notes": ["Our DFT code projects the states on free atoms' orbitals, made orthogonal by Löwdin's method, and our own script averages over energy, so counts and shares are approximate.", "A shell's centre is the mean energy of the middle 80% of its filled states, over all its element's atoms, and its marks are the means around their 10% and 90% points. Its count includes its share of the bonds, so a formally empty shell has one too.", "Energies are from the Fermi level, and states are counted down to −12 eV, or −17 for Y 4d, Sn 5s and Sn 5p. A shell may have gaps between its marks, so its centre is a mean and needn't be a level. Weight in a distant band can pull a mark far out, and the centre too.", "Densities of states are of both spins, and are converged to about 5%, except beside narrow peaks and in dips. Those at the Fermi level are averaged over about 0.1 eV, so beside a steep edge they take in its tail.", "The rest of the states lies in shells that aren't named, such as most elements' outer s, or in no orbital, as between the atoms. Most metals' empty p shells aren't projected on, so their neighbours' counts and shares take in part of that weight.", "The d shell of Y is wide enough to take in part of the neighbours' states, so its weight in the filled states and at the Fermi level can be too high.", "These states are calculated without spin–orbit coupling, which would split Sn 5p.", "The remaining notes are on the crystal's structure and ground state.", "A crystal with this formula and space group has been made, but this one began from another, predicted structure, and needn't have the same arrangement of atoms."], "caution": "The crystal's structure or ground state is in some doubt; see the notes after the results.", "values": {"filled_shells": {"Y 4d": {"electrons_per_atom": 2.1, "centre_eV": -2.18, "lower_mark_eV": -6.4, "upper_mark_eV": -0.4}, "Pd 4d": {"electrons_per_atom": 9.3, "centre_eV": -3.0, "lower_mark_eV": -4.1, "upper_mark_eV": -1.7}, "Sn 5s": {"electrons_per_atom": 1.3, "centre_eV": -7.77, "lower_mark_eV": -8.6, "upper_mark_eV": -3.9}, "Sn 5p": {"electrons_per_atom": 3.0, "centre_eV": -2.51, "lower_mark_eV": -4.5, "upper_mark_eV": -0.6}}, "states_at_the_fermi_level_per_eV_per_atom": 0.55, "mean_states_per_eV_per_atom_in_ranges_from_the_fermi_level": {"−1.5 to 0 eV": 0.63, "−0.3 to 0 eV": 0.48, "0 to 0.3 eV": 0.57, "0 to 1.5 eV": 0.4}, "shares_at_the_fermi_level_percent": {"Y 4d": 38, "Sn 5p": 31, "Pd 4d": 24, "Sn 5s": 1, "the rest": 6}, "states_at_the_fermi_level_per_eV_per_atom_of_its_element": {"Y 4d": 0.63, "Pd 4d": 0.39, "Sn 5s": 0.021, "Sn 5p": 0.5}}, "structure": {"cell": {"a": 7.205, "c": 4.404}, "sites": [["Y", "3f", 0.4299, 0, 0], ["Pd", "3g", 0.7588, 0, 0.5], ["Sn", "1a", 0, 0, 0], ["Sn", "2d", "1/3", "2/3", 0.5]], "relaxed_in": "r²SCAN", "starting_structure": "a calculated one from the Open Quantum Materials Database"}, "ground_state": {"method": "r²SCAN", "program": "our DFT code", "energy_above_hull_meV_per_atom": 99, "magnetic_order": "none"}, "notes_on_the_results": {"notes": ["Within 1.5 eV of the Fermi level the density of states, per eV and atom and averaged over about 0.1 eV, is highest (0.86) at −0.95 eV. Within 1.5 eV of the Fermi level it is lowest (0.21) at +0.95 eV.", "The remaining notes are on the crystal's structure and ground state.", "The crystal lies 99 meV per atom above another structure of this formula, one from the Materials Project in space group Pnma."]}, "run_times": {"this_property": ["Our DFT code, r²SCAN single point with density of states (9 atoms, 288 k-points, 1,815-point k-mesh for the density of states): 15 s on 16 vCPUs (AMD EPYC)."]}}